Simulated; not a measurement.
{"formula": "Y5Co2", "space_group": "C2/c", "property": "magnetic ordering temperature, exchange couplings and magnons", "method": {"name": "r²SCAN linear response, with a classical Monte Carlo", "program": "The DFT code and UppASD 6.0.2"}, "notes": ["The spins are turned slightly, with all the electrons free to relax, and the energy is mapped on E = −Σ J e·e over pairs of unit vectors, so a positive J favours parallel spins.", "The model leaves out anisotropy, which can hold a collinear order against a small gain.", "The Curie–Weiss temperature is much rougher than an ordering temperature, and can have the wrong sign where couplings compete.", "A coupling's neighbours are the number of such pairs that an atom of its first site has, on average.", "An element's sites are numbered as they come in the structure.", "The remaining notes are on the crystal's structure and ground state.", "r²SCAN puts the magnetic metals Cr, Fe and Co too low in energy beside many of their compounds, so one that has been made can seem unstable, most of all where that element is among its competing phases.", "r²SCAN can give a metal moments that are too large, or that the real one lacks, and can choose the wrong order."], "caution": "Some of these results are doubtful; see the notes after them.", "values": {"neel_temperature_K": null, "mean_field_temperature_K": null, "curie_weiss_temperature_K": -154, "model_keeps_the_order": false, "magnon_bandwidth_meV": null, "mean_spins_by_hirshfeld_partitioning_μB": {"Co": 0.8}, "chief_couplings": [{"pair": "Co–Co", "distance_Å": 4.46, "neighbours": 2, "spins": "opposed", "J_meV": -7.89}, {"pair": "Co–Co", "distance_Å": 4.56, "neighbours": 1, "spins": "opposed", "J_meV": -3.09}, {"pair": "Co–Co", "distance_Å": 4.58, "neighbours": 1, "spins": "parallel", "J_meV": 3.04}, {"pair": "Co–Co", "distance_Å": 4.66, "neighbours": 1, "spins": "opposed", "J_meV": -7.61}, {"pair": "Co–Co", "distance_Å": 5.04, "neighbours": 2, "spins": "opposed", "J_meV": -7.8}, {"pair": "Co–Co", "distance_Å": 5.44, "neighbours": 1, "spins": "parallel", "J_meV": -2.68}, {"pair": "Co–Co", "distance_Å": 6.42, "neighbours": 2, "spins": "parallel", "J_meV": 2.16}]}, "structure": {"cell": {"a": 15.989, "b": 6.416, "c": 6.98, "beta": 96.52}, "sites": [["Y", "4e", 0, 0.0676, 0.25], ["Y", "8f", 0.0943, 0.3907, 0.9122], ["Y", "8f", 0.2156, 0.068, 0.3157], ["Co", "8f", 0.1121, 0.2166, 0.5734]], "relaxed_in": "r²SCAN", "starting_structure": "a calculated one from the Open Quantum Materials Database"}, "ground_state": {"method": "r²SCAN", "program": "dft", "energy_above_hull_meV_per_atom": 34, "magnetic_order": "antiferromagnetic"}, "notes_on_the_results": {"notes": ["In this calculation it is a metal. The moment on Y3 (0.12 μB) counts as induced, and not as a spin. Induced moments are by Hirshfeld's partitioning. The spins of Co are given the atoms' own moments, by Hirshfeld's partitioning, since the DFT code's figure for the moment that turns with each is much smaller, or of the other sign. The magnons depend on that choice, and are rough.", "All of one atom's couplings add up to: Co +46.6 meV. In such a sum each counts as positive where it favours this order. The model fades them out between 12 and 24 Å, and each sum is of the faded ones, though the chief couplings are given whole. In the model, parallel spins lie 43 meV per spin above this order, with the structure held.", "Cooled in UppASD, the model ends in a spiral or canted state, 1.1 meV per spin below this order. That gain is 4.7% of the cooled state's energy. In that state the Co–Co pairs at 4.46 Å that are opposed in this order have a mean cosine of −0.81, and the Co–Co pairs at 5.44 Å that are parallel in this order have a mean cosine of −0.36.", "In a classical Monte Carlo (UppASD) the cooled state orders at 134 K, against 189 K in mean field. Since that state isn't the collinear order that was calculated, neither of its temperatures is given as a value. Couplings from small turns may not hold so far from the calculated order, so they suggest only that turning some spins would lower it. Moments this small change their size as they turn, which the model leaves out, so the temperatures may be wrong by a factor of two or more.", "The response is on a k-mesh of 288 points, with a smearing of 0.1 eV.", "A metal's distant couplings converge slowly. In our test on 142 metals of up to 16 atoms, by the force theorem, a k-mesh 1.5 times as fine, with the couplings faded out by 36 Å, changed the mean-field temperature by a median 1%. It changed those stiffnesses and magnon speeds that we would give as values by a median 3%, and one in ten by over 14%, and it reversed the order's stability against small turns in 9 of the metals."]}, "run_times": {"this_property": ["r²SCAN single point (14 atoms, 48 k-points, spin-polarised, light settings): 53 s on 4 vCPUs (AMD EPYC).", "r²SCAN single point with exchange couplings (14 atoms, 288 k-points, spin-polarised): 24 min on 60 vCPUs (Intel Xeon).", "UppASD, classical Heisenberg Monte Carlo temperature scan with the model's ground state (4 spins and 1,326 couplings per cell, supercells of some thousands of spins): 6.2 min on 2 vCPUs (AMD EPYC).", "Together these used 24 vCPU-hours."]}}